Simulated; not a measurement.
{"formula": "RbLuO2", "space_group": "R-3m", "property": "quasiparticle band gap", "method": {"name": "G₀W₀ from r²SCAN with the DFT code's correction for the incomplete basis and the self-energy's off-diagonal terms, without phonons or spin–orbit coupling, but for the values that name the coupling", "program": "The DFT code, with the basis correction and the off-diagonal terms from", "known_error": "In our tests on 3 compounds of Lu, G₀W₀ from r²SCAN with the basis correction and the self-energy's diagonal alone was 0.5 eV (8%) wider than the one measured band gap, of 5.79 eV. It lay from 0 to 0.12 eV below the 2 measured optical gaps, which excitons can lower, and differed from them by 4% in the median. Spin–orbit coupling was included in 2 of those tests. This record also has the off-diagonal terms, which usually narrow the gaps of Lu's oxides. With them and with spin–orbit coupling, in one compound of Lu, G₀W₀ from r²SCAN was 0.1 eV (1%) wider than the one measured band gap, of 5.79 eV."}, "notes": ["For the gap with spin–orbit coupling, each band edge is moved as the coupling moves it in r²SCAN.", "r²SCAN puts lutetium's filled 4f level too high, so the change that the coupling makes there may be far too large.", "Excitons absorb light below this gap: by some tens of meV in a covalent semiconductor, by up to several tenths of an eV in an oxide, and by 1 to 4 eV where molecular ions or separate groups, such as NO₂⁻ or VO₄³⁻, hold them.", "Coordinates of k are in the reciprocal axes of the conventional cell."], "structure": {"cell": {"a": 3.4, "c": 19.464}, "sites": [["Rb", "3a", 0, 0, 0], ["Lu", "3b", 0, 0, 0.5], ["O", "6c", 0, 0, 0.2246]], "relaxed_in": "r²SCAN", "starting_structure": "a measured one from the Crystallography Open Database"}, "values": {"band_gap_eV": 5.98, "gap_type": "indirect, but nearly direct", "valence_top_at": "Γ", "conduction_bottom_at": "zone-boundary point k = (0, 0.5, 1)", "least_direct_gap_eV": 6.0, "least_direct_gap_at": "Γ", "numerical_error_eV": 0.26, "quasiparticle_weight_at_valence_top": 0.77, "quasiparticle_weight_at_conduction_bottom": 0.85, "gap_between_the_same_states_in_r²SCAN_eV": 3.79, "gap_between_the_same_states_with_bare_exchange_eV": 15.0, "band_gap_with_spin_orbit_eV": 5.79, "least_direct_gap_with_spin_orbit_eV": 5.82}, "ground_state": {"method": "r²SCAN", "program": "dft", "energy_above_hull_meV_per_atom": 0, "band_gap_eV": 3.8, "magnetic_order": "none"}, "notes_on_the_results": {"notes": ["Other k-points, in another valley or along a flat band, lie so near an edge in energy that whether the gap is direct is too close to tell. Taken at face value, the valence band is 0.07 eV lower at the zone-boundary point k = (0, 0, 1.5) than at Γ, and the conduction band is 0.02 eV higher at Γ than at the zone-boundary point k = (0, 0.5, 1).", "On 128 k-points, with the screening and the empty bands cut off at 100 eV, G₀W₀'s gap is an unconverged 5.68 eV between the two states that form the edges with the basis correction, but before the bands mix. Extrapolating the mesh, from 32 and 128 points, changes that by +0.01 eV. The DFT code's own correction for the incomplete basis, taken from two further runs on that finer mesh, one without it and one with it and with the program's own choice of bands and screening cutoff, changes it by +0.64 eV. The self-energy's off-diagonal terms, which let the bands mix, are from one more run on that mesh, and change the gap by −0.35 eV. The numerical error is about ±0.26 eV, mostly from the basis. The basis's share of that error isn't measured for this crystal, but is taken as 40% of the correction, and at least 0.25 eV. That of the mixing isn't estimated, and is left out.", "Where r²SCAN mixes Lu's filled 4f levels into the valence top, the off-diagonal terms can undo part of that and raise the top, though no second code has checked by how much.", "The weights Z, the gaps between the same states and any remark on the bands' order are for the states before they mix.", "The compact f levels of Lu converge very slowly with the basis in GW, so where they form a band edge, the gap rests on the DFT code's correction for that basis, and may be off by a few tenths of an eV. Its accuracy isn't established for Lu, where the error may be larger.", "The quasiparticle equation is linearised, but for the off-diagonal terms' effect, which is the difference between its roots with and without them. The weights Z are from the runs without the basis correction.", "The DFT code gives the quasiparticle levels and their correction for the basis, and our own scripts extrapolate them in k-points and interpolate them onto a denser mesh of k-points."]}, "run_times": {"this_property": ["G₀W₀@r²SCAN quasiparticle energies with their ground state, 2 runs (4 atoms, 171 bands, 100 eV screening cutoff): 7 s (32 k-points) and 29 s (128 k-points) on 4 vCPUs (Intel Xeon).", "r²SCAN single point with band energies (4 atoms, 196 k-points, bands at 12 k-points): 10 s on 4 vCPUs (Intel Xeon).", "G₀W₀@r²SCAN quasiparticle energies without the basis correction, with their ground state (4 atoms, 128 k-points, 171 bands, 100 eV screening cutoff): 26 s on 4 vCPUs (Intel Xeon).", "G₀W₀@r²SCAN quasiparticle energies with the basis correction, with their ground state (4 atoms, 128 k-points, 132 bands, 100 eV screening cutoff): 30 s on 4 vCPUs (Intel Xeon).", "G₀W₀@r²SCAN quasiparticle energies with the basis correction and off-diagonal terms, with their ground state (4 atoms, 128 k-points, 132 bands, 100 eV screening cutoff): 2.4 min on 4 vCPUs (Intel Xeon).", "r²SCAN+SOC single point with band energies (4 atoms, 196 k-points, with a search for the band edges over many further k-points): 26 s on 4 vCPUs (Intel Xeon).", "Together these used 18 vCPU-minutes."]}}